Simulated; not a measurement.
{"formula": "La2TiRh4Sb3", "space_group": "P-4m2", "property": "orbital make-up of the electronic states", "method": {"name": "r²SCAN, with Löwdin's projections of the states", "program": "our DFT code", "known_error": "In our tests on 61 crystals, our DFT code and VASP agreed within 0.05 eV on a centre and 1 point on a share nine times in ten, but another choice of orbitals often changes a share by 10 to 60% of itself, and typically moves a centre by 0.1 eV, or by 0.3 for an early metal's d and 0.7 for a metal's p."}, "notes": ["Our DFT code projects the states on free atoms' orbitals, made orthogonal by Löwdin's method, and our own script averages over energy, so counts and shares are approximate.", "A shell's centre is the mean energy of the middle 80% of its filled states, over all its element's atoms, and its marks are the means around their 10% and 90% points. Its count includes its share of the bonds, so a formally empty shell has one too.", "Energies are from the Fermi level, and states are counted down to −12 eV, or −17 for La 5d, Ti 3d, Sb 5s and Sb 5p. A shell may have gaps between its marks, so its centre is a mean and needn't be a level. Weight in a distant band can pull a mark far out, and the centre too.", "Densities of states are of both spins, and are converged to about 5%, except beside narrow peaks and in dips. Those at the Fermi level are averaged over about 0.1 eV, so beside a steep edge they take in its tail.", "The rest of the states lies in shells that aren't named, such as most elements' outer s, or in no orbital, as between the atoms. Most metals' empty p shells aren't projected on, so their neighbours' counts and shares take in part of that weight.", "The d shell of La is wide enough to take in part of the neighbours' states, so its weight in the filled states and at the Fermi level can be too high.", "The f shell of La is empty in the free atom, so its count is mixed in from other states, and its weight in the filled states and at the Fermi level depends much on the projection.", "These states are calculated without spin–orbit coupling, which would split Sb 5p.", "The remaining notes are on the crystal's structure and ground state.", "r²SCAN can give a metal moments that are too large, or that the real one lacks, and can choose the wrong order."], "caution": "The crystal's structure or ground state is in some doubt; see the notes after the results.", "values": {"filled_shells": {"La 5d": {"electrons_per_atom": 2.2, "centre_eV": -2.39, "lower_mark_eV": null, "upper_mark_eV": -0.3}, "La 4f": {"electrons_per_atom": 0.2, "centre_eV": -1.8, "lower_mark_eV": -4.6, "upper_mark_eV": -0.2}, "Ti 3d": {"electrons_per_atom": 2.7, "centre_eV": -1.86, "lower_mark_eV": -4.2, "upper_mark_eV": -0.2}, "Rh 4d": {"electrons_per_atom": 8.4, "centre_eV": -2.74, "lower_mark_eV": -4.5, "upper_mark_eV": -1.3}, "Sb 5s": {"electrons_per_atom": 1.5, "centre_eV": -10.31, "lower_mark_eV": -10.8, "upper_mark_eV": -6.9}, "Sb 5p": {"electrons_per_atom": 3.4, "centre_eV": -3.82, "lower_mark_eV": -5.3, "upper_mark_eV": -0.9}}, "states_at_the_fermi_level_per_eV_per_atom": 0.64, "mean_states_per_eV_per_atom_in_ranges_from_the_fermi_level": {"−1.5 to 0 eV": 0.66, "−0.3 to 0 eV": 0.57, "0 to 0.3 eV": 0.68, "0 to 1.5 eV": 0.6}, "shares_at_the_fermi_level_percent": {"Rh 4d": 31, "La 5d": 22, "Ti 3d": 17, "Sb 5p": 15, "La 4f": 3, "Sb 5s": 1, "the rest": 11}, "states_at_the_fermi_level_per_eV_per_atom_of_its_element": {"La 5d": 0.7, "La 4f": 0.095, "Ti 3d": 1.11, "Rh 4d": 0.5, "Sb 5s": 0.021, "Sb 5p": 0.32}}, "structure": {"cell": {"a": 4.407, "c": 10.875}, "sites": [["La", "2g", 0, 0.5, 0.2508], ["Ti", "1a", 0, 0, 0], ["Rh", "1c", 0.5, 0.5, 0.5], ["Rh", "1d", 0, 0, 0.5], ["Rh", "2g", 0, 0.5, 0.8725], ["Sb", "1b", 0.5, 0.5, 0], ["Sb", "2g", 0, 0.5, 0.6333]], "relaxed_in": "r²SCAN", "starting_structure": "a calculated one from the Alexandria database"}, "ground_state": {"method": "r²SCAN", "program": "our DFT code", "energy_above_hull_meV_per_atom": 67, "magnetic_order": "ferromagnetic", "kind_of_order_is_decided_in_this_method": false}, "notes_on_the_results": {"notes": ["Part of La 5d lies far down, among the s bands, which pull its lower mark down to −6.9 eV, so that isn't given as a value.", "Within 1.5 eV of the Fermi level the density of states, per eV and atom and averaged over about 0.1 eV, is highest (0.94) at +1.45 eV. Within 1.5 eV of the Fermi level it is lowest (0.29) at +0.95 eV.", "The remaining notes are on the crystal's structure and ground state.", "The magnetic order is undecided, since the lowest states are too close to rank with confidence."]}, "run_times": {"this_property": ["Our DFT code, r²SCAN single point with density of states (10 atoms, 256 k-points, 1,350-point k-mesh for the density of states, spin-polarised): 96 s on 16 vCPUs (AMD EPYC)."]}}